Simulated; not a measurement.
{"formula": "CoPt2", "space_group": "Cm", "property": "magnetocrystalline anisotropy and orbital moments", "method": {"name": "r²SCAN with spin–orbit coupling, in the projected form, by second variation, summed by tetrahedra, without the spins' canting", "program": "dft", "known_error": "On 20 ferromagnetic metals in our tests, given their measured structures and orders, it had the measured easy direction for 16 and the anisotropy constant within a factor of two for 10, but another order can reverse its sign. r²SCAN has no unique form for spins that can tilt. On 60 random magnets with small cells, in the DFT code but with smearing, older PAW data and coarser k-meshes, the spin–orbit part in its multicollinear form, which we trust less, differed from the projected form's by a median of 21%, and had the other sign for 6."}, "notes": ["The anisotropy field is 2K/M, the magnetic hardness is √(K/μ₀M²), and the bound on the energy product is for a coercivity as large as that field.", "With so heavy an element, second variation can be a third off a self-consistent result.", "The anisotropy is for 0 K, and includes the dipolar energy. We haven't tested the orbital moments against measurements.", "An element's sites are numbered as they come in the structure.", "The remaining notes are on the crystal's structure and ground state.", "r²SCAN puts the magnetic metals Cr, Fe and Co too low in energy beside many of their compounds, so one that has been made can seem unstable, most of all where that element is among its competing phases.", "r²SCAN can give a metal moments that are too large, or that the real one lacks, and can choose the wrong order."], "caution": "The crystal's structure or ground state is in some doubt; see the notes after the results.", "values": {"anisotropy_constant_MJ_per_m3": 2.49, "anisotropy_energy_meV_per_magnetic_atom": 0.66, "easy_axis": "[−0.69 0 1]", "hard_axis": "b", "direction_is_clear_of_the_k_point_error": true, "anisotropy_field_T": 8.1, "magnetic_hardness_parameter": 2.28, "bound_on_the_energy_product_kJ_per_m3": 120, "spin_magnetisation_T": 0.78, "orbital_moments_μB": {"spins along [−0.69 0 1]": {"Co1": 0.072, "Co2": 0.068, "Pt1": 0.067, "Pt2": 0.063, "Pt3": 0.105, "Pt4": 0.058}, "spins along [0.60 0 1]": {"Co1": 0.059, "Co2": 0.031, "Pt1": 0.082, "Pt2": 0.088, "Pt3": 0.068, "Pt4": 0.085}}}, "structure": {"cell": {"a": 10.127, "b": 2.722, "c": 6.397, "beta": 104.86}, "sites": [["Co", "2a", 0, 0, 0], ["Co", "2a", 0.3345, 0, 0.6697], ["Pt", "2a", 0.0464, 0, 0.6259], ["Pt", "2a", 0.3946, 0, 0.2744], ["Pt", "2a", 0.6711, 0, 0.3442], ["Pt", "2a", 0.7287, 0, 0.9405]], "relaxed_in": "r²SCAN", "starting_structure": "a calculated one from the Alexandria database"}, "ground_state": {"method": "r²SCAN", "program": "dft", "energy_above_hull_meV_per_atom": 101, "magnetic_order": "ferromagnetic"}, "notes_on_the_results": {"notes": ["Spin–orbit coupling is added to the collinear state by second variation. In r²SCAN the spin moments within atomic spheres are Co1 2.26, Co2 2.28, Pt1 0.37, Pt2 0.35, Pt3 0.36, Pt4 0.34 μB. The magnetic atoms are taken to be those of Co1 and Co2.", "The easiest direction is [−0.69 0 1]. Spins along [0.60 0 1] cost 0.66 meV per magnetic atom more, and along b, the hardest, 1.70. The barrier between the first two is K = 2.49 MJ/m³, to within about 0.32 from the k-points and how they are summed.", "In meV per magnetic atom, the energy along [0.60 0 1] less that along [−0.69 0 1] is made of +0.67 from spin–orbit coupling in second variation with smearing, +0.01 from removing the smearing and −0.02 from the dipolar fields between the atoms (without a sample's shape). Half the change in each element's spin–orbit energy is Co +0.16, Pt +0.29. That splits what two elements cause together equally between them, and would add up to the first part if second order were exact.", "Orbital moments are means over a site's atoms, projected on orthogonalised (Löwdin) atomic orbitals, in second variation, and positive where parallel to the atom's spin.", "The dipolar part is summed over the spin density of the run without spin–orbit coupling. It leaves out each atom's field on itself, taking an atom to be all the points that lie nearest to it. With touching spheres as the atoms, it would be −0.01 meV per magnetic atom, in place of −0.02.", "In its projected form, r²SCAN sees the spin density only along the direction that is being tested, so a tilt of the spins away from that direction has no exchange field. Symmetry lets the spins cant when they lie along some of these directions. The projected form leaves out the energy of that canting, which can exceed the whole anisotropy, and reverse its sign.", "The finest k-mesh has 12,960 points. The directions' energies are summed on it by tetrahedra, which have no smearing but converge more slowly with the k-mesh. The density, the spin and orbital moments and the elements' shares have a Gaussian smearing of 0.1 eV. The PAW data and the cutoff, of 627 eV, are the defaults of the DFT code.", "The remaining notes are on the crystal's structure and ground state.", "The crystal lies 101 meV per atom above another structure of this formula, one from Alexandria in space group I4/mmm."]}, "run_times": {"this_property": ["r²SCAN single point (6 atoms, 480 k-points, spin-polarised): 73 s on 8 vCPUs (Intel Xeon).", "NumPy and SciPy, dipolar sum over the spin density: 3 s on 8 vCPUs (Intel Xeon).", "r²SCAN single point with force-theorem magnetic anisotropy, continued from the converged state, 2 runs (6 atoms, 480 k-points, spin-polarised): 9.7 min (3,840-point k-mesh for the non-self-consistent bands) and 29 min (12,960-point k-mesh for the non-self-consistent bands) on 8 vCPUs (Intel Xeon).", "Together these used 5.3 vCPU-hours."]}}